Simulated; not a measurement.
{"formula": "CsAg2InBr6", "space_group": "R3", "property": "orbital make-up of the electronic states", "method": {"name": "r²SCAN+rVV10, with Löwdin's projections of the states", "program": "our DFT code", "known_error": "In our tests on 61 crystals, our DFT code and VASP agreed within 0.05 eV on a centre and 1 point on a share nine times in ten, but another choice of orbitals often changes a share by 10 to 60% of itself, and typically moves a centre by 0.1 eV, or by 0.3 for an early metal's d and 0.7 for a metal's p."}, "notes": ["Our DFT code projects the states on free atoms' orbitals, made orthogonal by Löwdin's method, and our own script averages over energy, so counts and shares are approximate.", "A shell's centre is the mean energy of the middle 80% of its filled states, over all its element's atoms, and its marks are the means around their 10% and 90% points. Its count includes its share of the bonds, so a formally empty shell has one too.", "Energies are from the valence-band top, and states are counted down to −12 eV, or −17 for Cs 5p, In 5s, In 5p and Br 4p. A shell may have gaps between its marks, so its centre is a mean and needn't be a level. Weight in a distant band can pull a mark far out, and the centre too.", "The shares of the highest filled and the lowest empty state are means over any states that are degenerate with them. Those within 0.3 eV can differ, since a flatter band nearby can outweigh that state.", "The empty d shell of Cs isn't projected on, so the other atoms' shares take in part of that weight.", "These states are calculated without spin–orbit coupling, which would split Br 4p, Cs 5p and In 5p.", "The remaining notes are on the crystal's structure and ground state.", "r²SCAN+rVV10 puts Cu's and Ag's filled d levels too high, so such a compound's gap is typically 1 to 2 eV too narrow, and can close."], "caution": "Some of these results are doubtful; see the notes after them.", "structure": {"cell": {"a": 7.261, "c": 20.26}, "sites": [["Cs", "3a", 0, 0, 0], ["Ag", "3a", 0, 0, 0.1985], ["Ag", "3a", 0, 0, 0.7291], ["In", "3a", 0, 0, 0.5435], ["Br", "9b", 0.01, 0.3605, 0.1369], ["Br", "9b", 0.1276, 0.7892, 0.2944]], "relaxed_in": "r²SCAN+rVV10", "starting_structure": "a calculated one from the Alexandria database"}, "values": {"filled_shells": {"Cs 5p": {"electrons_per_atom": 6.0, "centre_eV": -7.46, "lower_mark_eV": -7.5, "upper_mark_eV": -7.1}, "Ag 4d": {"electrons_per_atom": 9.9, "centre_eV": -2.37, "lower_mark_eV": -3.6, "upper_mark_eV": -1.0}, "In 5s": {"electrons_per_atom": 0.9, "centre_eV": -6.43, "lower_mark_eV": -13.7, "upper_mark_eV": -4.6}, "In 5p": {"electrons_per_atom": 1.5, "centre_eV": null, "lower_mark_eV": null, "upper_mark_eV": -2.3}, "Br 4p": {"electrons_per_atom": 5.5, "centre_eV": -2.41, "lower_mark_eV": -4.3, "upper_mark_eV": -0.9}}, "shares_within_0.3_eV_of_the_valence_band_top_percent": {"Br 4p": 64, "Ag 4d": 35, "the rest": 1}, "shares_within_0.3_eV_of_the_conduction_band_bottom_percent": {"In 5s": 32, "Br 4p": 25, "In 5p": 2, "Ag 4d": 1, "the rest": 40}, "shares_of_the_highest_filled_state_percent": {"Br 4p": 65, "Ag 4d": 34, "the rest": 1}, "shares_of_the_lowest_empty_state_percent": {"In 5s": 28, "Br 4p": 18, "In 5p": 2, "Ag 4d": 1, "the rest": 52}}, "ground_state": {"method": "r²SCAN+rVV10", "program": "our DFT code", "energy_above_hull_meV_per_atom": 71, "magnetic_order": "none"}, "notes_on_the_results": {"notes": ["Part of In 5p lies far down, among the s bands, which pull its lower mark down to −14.8 eV, and can pull its centre too, which comes out at −7.14 eV, so neither is given as a value.", "The highest energy at which Cs 5p holds most of the states is −7.39 eV, and the next band begins 1.40 eV above that.", "The rest of the states lies in shells that aren't named, such as most elements' outer s, or in no orbital, as between the atoms. At the conduction-band bottom it is so large that the named shells are a poor description. Most metals' empty p shells aren't projected on, so their neighbours' counts and shares take in part of that weight."]}, "run_times": {"this_property": ["Our DFT code, r²SCAN+rVV10 single point with density of states (10 atoms, 4×4×4 k-mesh, 9×9×9 k-mesh for the density of states): 31 s on 16 vCPUs (Intel Xeon)."]}}